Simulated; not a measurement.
{"formula": "Rb2CeNpO6", "space_group": "Fm-3m", "property": "effective masses", "method": {"name": "r²SCAN without spin–orbit coupling or phonons, as the bare bands' conductivity masses, averaged over each edge's carriers at 300 K", "program": "The DFT code and BoltzTraP2 26.3.1"}, "notes": ["The distance to the next band is the least at one k-point, among the states within 0.1 eV of the edge.", "The masses are averaged over magnetic domains.", "The moments are held in their order, which a real crystal may have lost at 300 K. Another order, even of nearly the same energy, can halve or double a heavy mass.", "Values are capped at 50 mₑ. A heavier mass is only rough, and the interpolation's noise can make it far too light.", "In reality an actinide's 5f bands are much changed by spin–orbit coupling and by correlation, which are left out, so the figures for any edge that is made of them are only a rough guide.", "The remaining notes are on the crystal's structure and ground state.", "A partly filled 5f shell has several states in r²SCAN, and a calculation can end in one that is up to 0.1 eV per atom above the lowest, with another gap and another ranking of the magnetic orders.", "The ground state's moments on neptunium are the spins alone, without the orbital moments that spin–orbit coupling brings. The real moments on neptunium, and their order, may be quite different, or they may vanish.", "r²SCAN puts the filled 5f levels of neptunium too high and the empty ones too low, so the real gap may be much wider than r²SCAN's, as it was by 1.5 to 2 eV in our tests of three dioxides.", "With spin–orbit coupling a gap in r²SCAN is usually too narrow, so it needn't be nearer the real one than the gap without.", "r²SCAN can choose the wrong magnetic order, or give one to a crystal that really has none."], "caution": "Some of these results are doubtful; see the notes after them.", "structure": {"cell": {"a": 8.668}, "sites": [["Rb", "8c", 0.25, 0.25, 0.25], ["Ce", "4a", 0, 0, 0], ["Np", "4b", 0.5, 0.5, 0.5], ["O", "24e", 0.2607, 0, 0]], "relaxed_in": "r²SCAN", "starting_structure": "a calculated one from the Alexandria database"}, "values": {"electron_mass_mₑ": "over 50", "electron_density_of_states_mass_mₑ": "over 50", "distance_to_the_next_conduction_band_of_its_spin_eV": 0.0, "hole_mass_mₑ": "over 50", "hole_density_of_states_mass_mₑ": 37, "effective_density_of_valence_states_at_300_K_per_cm3": 5.5e+21, "distance_to_the_next_valence_band_of_its_spin_eV": 0.51}, "ground_state": {"method": "r²SCAN", "program": "dft", "energy_above_hull_meV_per_atom": 45, "magnetic_order": "antiferromagnetic", "kind_of_order_is_decided_in_this_method": false}, "notes_on_the_results": {"notes": ["Electrons: 2100 mₑ in all directions. Their density-of-states mass, with all bands and valleys, is 53 mₑ. At the edge's own wavevector, the next band of its spin lies 0.01 eV higher. Among the states within 0.1 eV of the edge, that vertical distance falls to zero.", "Holes: 4500 mₑ in all directions. Their density-of-states mass, with all bands and valleys, is 36.5 mₑ. At the edge's own wavevector, the next band of its spin lies 0.84 eV lower. Among the states within 0.1 eV of the edge, that vertical distance falls to about 0.51 eV.", "The gap of these bands, 1.58 eV, is well under HSE06's, 3.49, so their edges may be other states than the real ones, or have other shapes.", "The conduction band may be cerium's 4f, which r²SCAN misplaces.", "The magnetic cell is twice as large as the crystal's primitive cell. That folds the bands, so the next band can be the same one, brought from another wavevector.", "The remaining notes are on the crystal's structure and ground state.", "The magnetic order is undecided, since the lowest states are too close to rank with confidence."], "on_the_method": {"known_error": "We have no test on magnets or on bands as narrow as its electrons' and holes', whose masses depend strongly on the functional, and whose real carriers often hop as small polarons."}}, "run_times": {"this_property": ["r²SCAN single point with band energies, 5 runs (20 atoms, 108 k-points, spin-polarised): from 24 s (bands at 1 k-point) to 1.9 min (bands at 320 k-points) on 16 vCPUs (Intel Xeon), summing to 5.2 min.", "BoltzTraP2, band interpolation and Boltzmann transport (20 atoms, 30 bands, 46 irreducible k-points): 17 s on 4 vCPUs (AMD EPYC).", "Together these used 85 vCPU-minutes."]}}